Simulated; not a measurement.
{"material": "amorphous C₉₂H₈ at 2.259 g/cm³", "family": "covalent amorphous films", "design": {"base": "C", "second": "H", "second_percent": 8, "third": null, "third_percent": 0, "fourth": null, "fourth_percent": 0, "packing": 68}, "nominal_atomic_percent": {"C": 92.0, "H": 8.0}, "method": "One cell of this glass, which learned potentials quenched from the melt and DFT then relaxed. One cell's values scatter about the glass's. Springs hindered gas molecules from forming while it was hot, and where there is Si they also hinder any O from bonding to C or H. The density is an input. So fast a quench leaves far more dangling bonds than a real film has, and the composition may really crystallise or unmix. VASP then calculated the cells in r²SCAN+rVV10 at one k-point, without spin. A cell counts as relaxed if no force is over 0.15 eV/Å. A learned potential proposes how the ions follow a strain or a field, and directions in which it slides are pinned. That can leave one cell's modulus a fifth too high. The moduli are Voigt's averages, an upper bound. Neighbours are counted within 0.4 Å of the sum of their covalent radii but not across four-membered rings, and their means are over the atoms other than hydrogen. The mean bond length averages each kind of bond's median, and leaves out bonds to hydrogen. The formation energy is from the elements' crystals and molecules, whose runs had their own cutoff and k-meshes, with no correction. The electrons' responses are plain r²SCAN's. The spectrum is of independent electrons on a finer mesh, with the empty bands raised by HSE06's shift. The index is at 633 nm, from ε∞ in a finite field, with that spectrum's dispersion. A defect's absorption can pull a cell's index below √ε∞.", "check_against_measurements": {"summary": "Against measurements on deposited films, at their measured densities, this method's mean error, and its root-mean-square error in a change, were: Young's modulus 15% high and 31% (9 cases, and 4 with no value); index 31% high and 76% (10 cases, and 7 with no value); dielectric constant κ 4% low and 23% (13 cases, and 1 with no value). Over amorphous materials of all sorts, they were 1% high and 2% for 50 bond lengths, and 1% high and 13% for 53 coordination numbers. The index did no better than predicting no change. No formation energy or thermal conductivity was compared.", "properties": {"Young's modulus": {"bar": "missed, with an error in a change of 31%, against a bar of 22% and 143% for predicting no change", "least_change_taken_as_resolved": "37%"}, "dielectric constant κ": {"bar": "missed, with an error in a change of 23%, against a bar of 15% and 40% for predicting no change", "least_change_taken_as_resolved": "27%"}, "mean bond length": {"bar": "missed, with an error in a change of 2.7% among films, against a bar of 2% and 22% for predicting no change", "least_change_taken_as_resolved": "4%"}, "mean coordination number": {"bar": "missed, with an error in a change of 13% (15% among films), against a bar of 10% and 69% for predicting no change", "least_change_taken_as_resolved": "17%"}}, "failed": {"refractive index": "an error in a change of 76%, against a bar of 3.5% and 18% for predicting no change"}}, "atoms_in_the_cell": {"C": 95, "H": 8}, "density_g_per_cm3": 2.259, "youngs_modulus_gpa": 253.114, "mean_coordination": 3.011, "mean_bond_length_angstrom": 1.426, "formation_energy_ev_per_atom": 0.492, "pressure_gpa": 4.685, "bulk_modulus_gpa": 192.155, "shear_modulus_gpa": 98.837, "hse06_gap_between_levels_at_gamma_ev": 0.409, "failures": ["It gave no response to a field. Its gap in r²SCAN is under 0.25 eV, which is too narrow for a finite field."], "structure_from_the_learned_potential": {"cubic_cell_side_angstrom": 9.453, "positions_angstrom": {"C": [[0.47, 4.63, 8.958], [6.685, 8.922, 3.129], [8.601, 2.564, 5.914], [2.252, 0.899, 4.613], [7.479, 8.869, 7.998], [1.841, 7.892, 4.883], [4.059, 4.634, 8.059], [2.542, 9.382, 8.061], [7.411, 2.768, 0.827], [3.492, 2.87, 0.926], [9.051, 0.819, 0.692], [4.514, 0.761, 5.193], [0.895, 1.201, 4.819], [4.84, 3.195, 0.542], [5.199, 1.468, 6.286], [0.065, 0.065, 4.796], [1.59, 5.32, 2.501], [5.87, 3.963, 4.166], [2.538, 4.759, 3.313], [4.103, 7.503, 5.553], [9.319, 8.919, 0.227], [7.558, 7.779, 3.52], [4.164, 1.4, 7.327], [6.734, 6.272, 0.359], [1.552, 5.392, 6.871], [8.369, 3.357, 1.905], [4.355, 9.023, 2.235], [1.975, 6.318, 1.689], [8.66, 8.241, 8.643], [7.446, 1.816, 3.845], [4.848, 8.602, 8.29], [0.158, 5.087, 4.969], [2.022, 9.005, 1.444], [6.255, 6.474, 6.36], [2.737, 5.842, 6.323], [2.233, 3.735, 4.191], [1.617, 4.821, 8.083], [0.295, 5.655, 6.259], [4.607, 7.407, 8.934], [7.855, 1.43, 0.424], [9.042, 6.917, 8.305], [0.432, 8.167, 4.65], [5.053, 3.945, 8.782], [3.2, 6.939, 2.0], [0.34, 2.937, 1.433], [6.369, 3.729, 8.303], [2.895, 2.007, 7.25], [0.68, 1.544, 1.345], [0.957, 8.274, 0.842], [6.307, 8.388, 8.38], [7.856, 3.002, 3.276], [7.699, 5.423, 3.222], [3.456, 1.679, 4.707], [8.745, 6.327, 6.977], [8.81, 7.323, 4.15], [5.94, 2.592, 1.245], [6.716, 0.872, 3.03], [6.357, 2.15, 6.247], [7.461, 2.015, 5.319], [3.197, 8.328, 1.85], [3.923, 0.111, 7.92], [7.464, 6.388, 6.484], [5.694, 1.534, 2.123], [0.319, 6.165, 9.244], [3.252, 1.649, 1.593], [4.897, 6.515, 6.258], [8.008, 4.827, 1.878], [6.841, 6.621, 3.156], [8.839, 5.896, 4.105], [4.02, 8.885, 5.108], [1.915, 1.118, 7.713], [2.481, 3.605, 0.3], [2.8, 4.43, 8.665], [6.019, 7.124, 9.165], [6.859, 3.008, 7.293], [1.05, 6.878, 0.752], [3.903, 5.018, 3.224], [2.773, 6.96, 5.461], [1.961, 0.969, 1.489], [8.718, 3.918, 8.34], [2.64, 9.03, 4.704], [4.398, 0.953, 2.039], [0.921, 3.719, 4.755], [0.389, 2.528, 5.179], [5.483, 8.32, 2.64], [4.287, 6.216, 2.615], [4.014, 5.535, 6.882], [5.526, 6.911, 2.75], [1.085, 3.726, 0.591], [3.452, 3.034, 4.441], [8.308, 3.179, 7.206], [7.4, 5.167, 0.7], [4.558, 3.958, 4.014], [7.115, 4.147, 3.766], [7.499, 3.993, 9.201]], "H": [[7.585, 0.3, 7.385], [3.71, 6.873, 9.172], [0.581, 4.989, 2.522], [7.084, 0.84, 9.432], [8.461, 0.193, 4.905], [2.7, 2.942, 6.773], [0.856, 1.314, 7.714], [2.072, 8.459, 8.341]]}}, "structure_relaxed_by_dft": {"cubic_cell_side_angstrom": 9.453, "positions_angstrom": {"C": [[0.479, 4.604, 8.967], [6.688, 8.915, 3.146], [8.601, 2.592, 5.898], [2.252, 0.933, 4.618], [7.46, 8.833, 8.042], [1.83, 7.922, 4.886], [4.073, 4.647, 8.054], [2.488, 9.395, 8.025], [7.431, 2.793, 0.803], [3.517, 2.841, 0.915], [9.043, 0.803, 0.702], [4.524, 0.761, 5.206], [0.893, 1.238, 4.8], [4.859, 3.18, 0.537], [5.215, 1.453, 6.311], [0.054, 0.107, 4.766], [1.609, 5.29, 2.498], [5.909, 3.936, 4.177], [2.571, 4.737, 3.297], [4.103, 7.505, 5.506], [9.305, 8.896, 0.256], [7.547, 7.782, 3.58], [4.153, 1.412, 7.343], [6.591, 6.18, 0.333], [1.559, 5.42, 6.895], [8.384, 3.364, 1.88], [4.365, 9.0, 2.239], [1.994, 6.284, 1.669], [8.625, 8.205, 8.686], [7.415, 1.834, 3.845], [4.81, 8.612, 8.278], [0.203, 5.127, 4.968], [2.023, 8.977, 1.468], [6.266, 6.506, 6.303], [2.742, 5.858, 6.322], [2.267, 3.764, 4.235], [1.626, 4.837, 8.096], [0.318, 5.683, 6.27], [4.542, 7.389, 8.902], [7.886, 1.456, 0.368], [9.019, 6.876, 8.34], [0.423, 8.207, 4.65], [5.068, 3.947, 8.776], [3.227, 6.903, 1.967], [0.351, 2.928, 1.451], [6.381, 3.742, 8.299], [2.888, 2.027, 7.252], [0.691, 1.527, 1.363], [0.947, 8.252, 0.87], [6.259, 8.376, 8.41], [7.826, 3.023, 3.229], [7.744, 5.436, 3.228], [3.459, 1.702, 4.779], [8.75, 6.309, 7.002], [8.793, 7.348, 4.198], [5.966, 2.587, 1.241], [6.712, 0.857, 3.045], [6.367, 2.129, 6.276], [7.451, 2.047, 5.315], [3.205, 8.301, 1.843], [3.897, 0.111, 7.885], [7.463, 6.4, 6.505], [5.711, 1.522, 2.118], [0.303, 6.13, 9.279], [3.265, 1.632, 1.597], [4.9, 6.555, 6.241], [8.057, 4.861, 1.86], [6.849, 6.61, 3.19], [8.857, 5.913, 4.133], [4.022, 8.896, 5.106], [1.883, 1.141, 7.718], [2.498, 3.563, 0.268], [2.815, 4.419, 8.66], [5.918, 7.114, 9.167], [6.871, 3.01, 7.295], [1.044, 6.86, 0.771], [3.946, 4.953, 3.168], [2.765, 6.968, 5.436], [1.967, 0.953, 1.503], [8.731, 3.906, 8.34], [2.632, 9.059, 4.713], [4.41, 0.937, 2.053], [0.947, 3.749, 4.763], [0.391, 2.556, 5.167], [5.495, 8.3, 2.635], [4.322, 6.17, 2.568], [4.018, 5.56, 6.886], [5.543, 6.886, 2.745], [1.099, 3.682, 0.571], [3.486, 3.071, 4.534], [8.324, 3.183, 7.208], [7.364, 5.166, 0.693], [4.592, 3.944, 4.026], [7.151, 4.159, 3.728], [7.507, 4.001, 9.199]], "H": [[7.583, 0.278, 7.442], [3.631, 6.847, 9.083], [0.58, 4.994, 2.517], [7.12, 0.895, 9.319], [8.446, 0.24, 4.857], [2.687, 2.978, 6.801], [0.824, 1.361, 7.756], [2.012, 8.476, 8.323]]}}, "run_times": ["melt and quenches on learned NEPs in LAMMPS, and an anneal on PET-MAD-S 1.6, 6 runs (103 to 110 atoms): 5,562 to 6,995 s each on 4 vCPUs (AMD EPYC).", "r²SCAN+rVV10 relaxation in VASP, 4 runs (103 to 110 atoms): 268 to 397 s each on 16 vCPUs (AMD EPYC, Intel Xeon).", "a step, with no result, 4 runs: 45 to 112 s each on 16 vCPUs (AMD EPYC).", "r²SCAN+rVV10 elastic constants in VASP, 4 runs (103 to 110 atoms): 643 to 802 s each on 16 vCPUs (AMD EPYC).", "HSE06 levels in VASP, 4 runs (103 to 110 atoms): 55 to 94 s each on 16 vCPUs (AMD EPYC, Intel Xeon).", "r²SCAN optical spectrum in VASP, 4 runs (103 to 110 atoms): 295 to 373 s each on 16 vCPUs (AMD EPYC)."]}